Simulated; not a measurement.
{"formula": "Au4In2Sn", "space_group": "R-3m", "property": "plasma frequency and Fermi velocity", "method": {"name": "r²SCAN", "program": "The DFT code and BoltzTraP2 26.3.1", "known_error": "In our tests on 28 metals, its plasma frequencies missed the measured ones by 13% in the median and were mostly too high, most of all in the magnets Fe and FeSn, at 1.7 and 2.6 times the measured."}, "notes": ["BoltzTraP2 interpolated the bands from 1064 irreducible k-points. The sums over the Fermi surface are at 300 K, without spin–orbit coupling. The plasma frequency is Drude's, unscreened. All electrons are taken to have one mean free path λ, which isn't calculated. Correlations that make electrons heavier are left out."], "caution": "The crystal's structure or ground state is in some doubt; see the notes after the results.", "structure": {"cell": {"a": 3.738, "c": 38.387}, "sites": [["Au", "6c", 0, 0, 0.1431], ["Au", "6c", 0, 0, 0.3815], ["In", "6c", 0, 0, 0.2364], ["Sn", "3a", 0, 0, 0]], "relaxed_in": "r²SCAN", "starting_structure": "a calculated one from the Alexandria database"}, "values": {"plasma_frequency_eV": 6.31, "rms_fermi_velocity_1e5_m_per_s": 10.4, "resistivity_times_mean_free_path_1e-16_ohm_m2": 13.5, "lowest_plasma_frequency_eV": 6.15, "highest_plasma_frequency_eV": 6.38, "resistivity_times_mean_free_path_along_best_axis_1e-16_ohm_m2": 13.3, "resistivity_times_mean_free_path_along_worst_axis_1e-16_ohm_m2": 13.9}, "ground_state": {"method": "r²SCAN", "program": "dft", "energy_above_hull_meV_per_atom": 75, "magnetic_order": "none"}, "notes_on_the_results": {"notes": ["The plasma frequency is 6.38 eV in the ab plane and 6.15 along c, with a root mean square of 6.31. On their own k-mesh, these sums have 0.31 states per eV and atom at the Fermi level.", "The resistivity times λ is 13.3 × 10⁻¹⁶ Ω m² in the ab plane and 13.9 along c, with a harmonic mean of 13.5.", "The remaining notes are on the crystal's structure and ground state.", "The crystal's relaxation moved far from the starting structure."]}, "run_times": {"this_property": ["r²SCAN single point with band energies, 2 runs (7 atoms, 289 k-points): 21 s (bands at 72 k-points) and 30 s (bands at 160 k-points) on 4 vCPUs (Intel Xeon).", "r²SCAN single point with band energies, 5 runs (7 atoms, 289 k-points): from 11 s to 49 s (both of those: bands at 320 k-points) on 16 vCPUs, summing to 1.7 min.", "BoltzTraP2, band interpolation and Boltzmann transport, 4 runs (7 atoms, 5 bands): from 16 s (72 irreducible k-points) to 25 s (1,064 irreducible k-points) on 4 vCPUs (AMD EPYC), summing to 77 s.", "Together these used 36 vCPU-minutes."]}}